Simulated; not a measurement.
{"material": "amorphous Sb₂₇Ge₂₀Se₅₃", "nominal_atomic_percent": {"Ge": 20.0, "Sb": 27.0, "Se": 53.0}, "how_its_cells_were_made": "A learned potential (a NEP) cooled 6 melts of about 100 atoms (starting temperature 1200 K) at 0.7 K/ps, under 0.3 GPa, and another, PET-MAD, annealed them. VASP, in r²SCAN+rVV10 without spin, then relaxed each glass's atoms and volume at 0 K. The melts were cooled under a load, which was chosen to bring six trial glasses near their measured densities. So fast a quench leaves more disorder than a real glass has, and the composition may really crystallise or unmix.", "cell": "Number 4 of 6. One cell's values scatter about the glass's.", "atoms_in_the_cell": {"Ge": 20, "Sb": 28, "Se": 54}, "structure": {"method": "A learned potential's quench, last relaxed in r²SCAN+rVV10 by our DFT code.", "cubic_cell_side_angstrom": 14.431, "positions_angstrom": {"Ge": [[0.42, 7.31, 14.07], [3.44, 0.29, 1.38], [8.5, 12.96, 1.4], [10.09, 8.94, 12.43], [1.15, 4.85, 6.07], [9.44, 12.21, 3.57], [12.4, 6.43, 4.13], [1.23, 11.66, 10.17], [1.95, 0.02, 12.17], [5.12, 0.51, 5.46], [10.88, 7.81, 9.43], [8.64, 10.38, 10.58], [5.19, 8.85, 9.59], [9.01, 13.18, 12.01], [11.33, 5.67, 6.25], [12.06, 8.51, 1.33], [0.25, 14.14, 13.95], [2.9, 10.39, 13.04], [4.7, 3.05, 7.78], [4.25, 12.35, 0.93]], "Sb": [[9.64, 2.37, 1.0], [6.03, 7.76, 3.97], [5.7, 11.81, 13.25], [3.32, 6.6, 11.94], [13.09, 11.23, 5.86], [13.65, 2.54, 11.25], [7.19, 2.13, 10.57], [5.93, 3.64, 2.56], [8.77, 6.74, 1.12], [6.99, 2.81, 14.42], [1.47, 13.94, 5.43], [12.65, 0.31, 4.24], [7.18, 1.38, 3.9], [2.49, 3.16, 13.81], [12.22, 3.13, 6.74], [13.92, 6.38, 9.99], [1.64, 7.39, 2.84], [13.1, 12.3, 12.64], [8.22, 5.14, 13.19], [8.37, 10.75, 6.67], [12.4, 4.74, 2.06], [3.43, 6.84, 6.99], [8.08, 4.87, 8.3], [9.03, 0.81, 8.8], [2.65, 13.13, 7.94], [2.45, 10.4, 6.92], [5.56, 13.45, 7.71], [5.75, 11.62, 3.05]], "Se": [[1.79, 2.16, 11.05], [8.54, 10.04, 3.76], [11.83, 6.46, 0.16], [3.91, 1.03, 13.44], [0.14, 7.13, 5.03], [2.07, 11.52, 0.62], [10.69, 1.85, 4.84], [0.08, 4.93, 12.11], [6.24, 10.88, 10.07], [12.18, 7.64, 7.43], [4.48, 4.52, 12.93], [11.8, 12.49, 3.13], [11.86, 9.5, 10.75], [9.44, 11.92, 8.9], [9.98, 13.97, 14.3], [0.73, 5.4, 1.43], [5.68, 7.51, 11.5], [0.34, 10.32, 12.24], [4.86, 1.5, 9.56], [11.16, 10.24, 0.01], [5.82, 7.78, 7.5], [0.87, 11.51, 4.49], [11.47, 5.82, 10.59], [10.12, 3.26, 8.76], [2.91, 7.87, 14.22], [4.23, 9.52, 3.38], [3.72, 4.91, 8.79], [14.39, 4.42, 8.31], [13.25, 1.67, 13.64], [14.41, 9.11, 1.49], [11.27, 8.43, 3.56], [3.51, 2.67, 2.17], [3.41, 2.2, 5.97], [9.04, 13.12, 5.73], [14.17, 3.34, 4.79], [14.08, 13.64, 10.62], [9.53, 4.7, 2.6], [10.43, 0.48, 10.94], [8.59, 8.13, 9.3], [6.17, 6.88, 1.53], [3.3, 12.7, 11.36], [6.6, 0.01, 1.73], [5.76, 11.21, 6.39], [0.02, 10.15, 7.84], [6.74, 3.37, 6.63], [7.41, 10.93, 0.68], [4.18, 5.94, 4.63], [13.12, 13.74, 6.7], [1.01, 0.42, 1.66], [2.85, 9.22, 9.43], [6.81, 14.31, 11.98], [10.36, 3.65, 13.3], [9.0, 5.9, 6.05], [3.75, 13.57, 4.04]]}}, "density": {"method": "The volume that VASP's r²SCAN+rVV10 gave after the learned potential's quench.", "known_error": "It was about 4% under the measured density in 32 chalcogenide glasses and films.", "g_per_cm3": 5.04}, "thermal_conductivity": {"method": "Calculated by the harmonic theory of Allen and Feldman, in r²SCAN+rVV10 without spin, by our plane-wave PAW DFT code. That relaxed the cell's atoms again at its volume, to 0.003 eV/Å, and found its force constants by perturbation theory, at 300 eV and Γ. They were interpolated to 4×4×4 wavevectors, with the long-ranged forces of the Born charges. A mode's diffusivity sums its couplings to the others by the heat flux, and we gave that sum's delta function a Gaussian's standard deviation of 0.35 meV, which is four spacings of the lower half of the modes. The modes have Bose–Einstein statistics, and the structure is frozen at every temperature. Anharmonicity, the long free paths of sound waves, any electrons' heat and a film's interfaces are left out.", "known_error": "It usually reads low, and it failed its check on changes. For about 35 chalcogenide glasses and films at room temperature, it gave a median of about 0.75 of the measured value, and 0.6 to 1.15 for eight in ten. Most bulk selenides read about 0.7, as did Ge₂Sb₂Te₅, the best-measured film, while one laboratory's films and two Te-rich glasses mostly read high. It followed the changes among bulk Ge–Ga–Se glasses, but among like tellurides it did worse than assuming none. Other temperatures are unchecked, and many such glasses soften or crystallise below 600 K.", "at_300_k_w_per_m_k": 0.166, "along_x_y_and_z_at_300_k_w_per_m_k": [0.155, 0.171, 0.171], "by_temperature_w_per_m_k": {"100 K": 0.15, "150 K": 0.159, "200 K": 0.163, "250 K": 0.165, "300 K": 0.166, "400 K": 0.167, "500 K": 0.167, "600 K": 0.167}}, "dielectric_response": {"method": "Perturbation theory in r²SCAN+rVV10 by our DFT code, on one shifted k-point, with the ions' part from the harmonic modes at Γ. One soft mode can dominate that part in a cell.", "known_error": "These weren't checked against measurements, and defect levels in a quenched cell's gap can inflate them. In 99 chalcogenide cells the electronic constant was a median 6% above that of a method in VASP, and the static one 9%. In this cell, the program warned that the k-points may be too few for this response.", "electronic_dielectric_constant": 11.7, "static_dielectric_constant": 32.3, "mean_born_charges_e": {"Ge": 2.26, "Sb": 2.17, "Se": -1.96}}, "run_times": ["r²SCAN+rVV10 relaxation, perturbation theory with a field and Allen–Feldman sums in our DFT code (102 atoms): 1,101 s on 16 vCPUs (AMD EPYC)."]}